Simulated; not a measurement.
{"formula": "Ba2(TeO2)(TeO3)", "space_group": "Pm", "property": "piezoelectric response", "method": {"name": "r²SCAN, from the Berry phases and stresses of strained cells, the Born charges and the vibrations at Γ, at 0 K", "program": "dft", "known_error": "In our tests of r²SCAN on three crystals like wurtzite, d₃₃ was 2 to 20% from the measured one, and a soft crystal's coefficients, or those whose electrons' and atoms' parts largely cancel, can be much further off."}, "notes": ["The coefficients are the independent ones of one domain, in Voigt's notation, with x along a and y in the plane of a and b. e is for a held strain, and d for a free crystal. Both change sign in the inverted crystal.", "The values leave out spin–orbit coupling."], "values": {"largest_longitudinal_e_C_per_m2": 0.67, "largest_longitudinal_d_pC_per_N": 21.2, "largest_shear_d_pC_per_N": 54.5, "size_of_hydrostatic_d_pC_per_N": 5.3, "largest_longitudinal_g_mV_m_per_N": 167, "largest_thickness_coupling_k2_percent": 5.7, "largest_shear_thickness_coupling_k2_percent": 17.2, "largest_clamped_film_e31f_C_per_m2": 0.69, "largest_harvesting_figure_GPa": 4.0, "e_C_per_m2": {"e11": -0.62, "e12": -0.05, "e13": 0.0, "e15": -0.05, "e24": 0.3, "e26": -0.56, "e31": 0.08, "e32": 0.15, "e33": 0.19, "e35": -0.04}, "d_pC_per_N": {"d11": -9.7, "d12": 3.5, "d13": 2.4, "d15": -1.6, "d24": 36.8, "d26": -40.2, "d31": -0.2, "d32": 1.0, "d33": 2.9, "d35": -3.5}, "elastic_constants_GPa": {"C11": 84.0, "C12": 41.8, "C13": 24.2, "C22": 87.7, "C23": 23.4, "C33": 65.6, "C44": 14.8, "C55": 14.8, "C66": 19.4, "C15": 3.4, "C25": 0.1, "C35": 4.0, "C46": 6.1}}, "structure": {"cell": {"a": 4.557, "b": 5.973, "c": 7.169, "beta": 107.08}, "sites": [["Ba", "1a", 0, 0, 0], ["Ba", "1b", 0.3273, 0.5, 0.6427], ["Te", "1a", 0.7165, 0, 0.4633], ["Te", "1b", 0.604, 0.5, 0.1764], ["O", "1a", 0.2917, 0, 0.4289], ["O", "2c", 0.4915, 0.2592, 0.9894], ["O", "2c", 0.8311, 0.2358, 0.642]], "relaxed_in": "r²SCAN", "starting_structure": "a calculated one from the Alexandria database"}, "ground_state": {"method": "r²SCAN", "program": "dft", "energy_above_hull_meV_per_atom": 83, "magnetic_order": "none"}, "notes_on_the_results": {"notes": ["The longitudinal e is largest in size along (x, y, z) = (−0.76, 0.63, 0.16), at +0.67 C/m². Of that, −0.01 comes from the electrons with the atoms held, and +0.68 from the atoms' shifts.", "A plate's most nearly longitudinal thickness vibration has a coupling k² of up to 5.7%, with the plate's normal along (x, y, z) = (−0.78, 0.55, 0.30). Along it, the static permittivity with the cell held is 10.6, and the stiffness against stretching is 72 GPa. A shear thickness vibration's k² is up to 17.2%, with the normal along b. Its motion is along (x, y, z) = (−0.47, 0.00, 0.88), with an e of 0.52 C/m² in size and a stiffness at zero field of 10.7 GPa. The static permittivity along that normal is 13.9.", "In a film that its substrate holds in the plane, the transverse coefficient e₃₁,f, which is the charge on its faces for a stretch in the plane, is up to 0.69 C/m² in size, with the film's normal along (x, y, z) = (−0.52, 0.83, 0.20). With that normal, e₃₁,f is −0.69 C/m² for a stretch along (x, y, z) = (0.70, 0.55, −0.45), against −0.19 for one across that. Of the −0.69, +0.01 comes from the electrons with the atoms held, and −0.70 from the atoms' shifts, to which the vibration at 61 cm⁻¹ (49% Te, 37% Ba and 14% O, by kinetic energy) gives −0.39. The harvesting figure e₃₁,f²/ε is up to 4.0 GPa, with the normal along (x, y, z) = (−0.58, 0.78, 0.23), where e₃₁,f is 0.68 C/m² in size and the film's relative permittivity is 13.2.", "In size, the largest longitudinal d is 21.2 pC/N, along (x, y, z) = (−0.45, 0.80, 0.40). The largest voltage coefficient g of a plate with electrodes on its faces, which is d over the free crystal's permittivity, both along its normal, is 167 mV m/N, along (x, y, z) = (−0.55, 0.72, 0.43). The largest shear coefficient of any cut is 54.5 pC/N in size, with the field along b, and the shear in a plane that contains the field. The hydrostatic coefficient, which is the polarisation that an equal pressure on all sides gives, is 5.3 pC/N in size.", "The remaining notes are on the crystal's structure and ground state.", "The crystal's relaxation began in space group P1 with 9 atoms in the primitive cell, and ended within 0.03 Å of the higher symmetry of space group Pm.", "At its size, the gap in r²SCAN is typically 20 to 40% too narrow, by our tests, and can be under half the real one."]}, "run_times": {"this_property": ["r²SCAN DFPT Γ-point phonons, permittivity and Born charges with their ground state (9 atoms, 144 k-points, further k-points of its own for the field's response): 3.1 min on 16 vCPUs (Intel Xeon).", "r²SCAN single point with Berry-phase polarisation, 13 runs (9 atoms, 240 k-points): 13 to 34 s each on 16 vCPUs (Intel Xeon), summing to 4.8 min.", "Together these used 2.1 vCPU-hours."]}}